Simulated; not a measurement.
{"formula": "C13H12S2", "space_group": "P2_12_12", "property": "band gap", "method": {"name": "HSE06, without phonons or spin–orbit coupling, but for the values that name the coupling", "program": "dft", "known_error": "In our tests on crystals of molecules or rare-gas atoms, HSE06's gap was 2 to 4.6 eV narrower than our G₀W₀'s and 3.8 narrower than one measured band gap, though 0.3 above one edge of absorption."}, "notes": ["HSE06's band edges were sought on its k-mesh, at points where the ground state's bands lie at or near their edges, and where its own levels pointed to a narrower gap. So a place that symmetry doesn't fix is usually taken from those bands, and is only rough.", "Coordinates of k are in the reciprocal axes of the conventional cell."], "structure": {"cell": {"a": 10.127, "b": 12.029, "c": 4.377}, "sites": [["C", "2a", 0, 0, 0.2335], ["C", "4c", 0.0086, 0.3356, 0.805], ["C", "4c", 0.0161, 0.2301, 0.9348], ["C", "4c", 0.1043, 0.3719, 0.601], ["C", "4c", 0.1213, 0.1602, 0.8614], ["C", "4c", 0.2092, 0.302, 0.5273], ["C", "4c", 0.218, 0.1971, 0.6561], ["H", "4c", 0.0228, 0.9299, 0.3826], ["H", "4c", 0.0595, 0.7952, 0.095], ["H", "4c", 0.0734, 0.6107, 0.8665], ["H", "4c", 0.0983, 0.4536, 0.4977], ["H", "4c", 0.2003, 0.643, 0.4033], ["H", "4c", 0.2164, 0.8291, 0.6346], ["S", "4c", 0.1481, 0.0271, 0.0169]], "relaxed_in": "r²SCAN+rVV10", "starting_structure": "a measured one from the Crystallography Open Database"}, "values": {"band_gap_eV": 4.32, "gap_type": "indirect, but nearly direct", "valence_top_at": "zone-boundary point k = (0, 0, 0.5)", "conduction_bottom_at": "near k = (0, 0, 0.21)", "least_direct_gap_eV": 4.35, "least_direct_gap_at": "zone-boundary point k = (0, 0, 0.5)", "band_gap_with_spin_orbit_eV": 4.32}, "ground_state": {"method": "r²SCAN+rVV10", "program": "dft", "energy_above_hull_meV_per_atom": 150, "band_gap_eV": 3.55, "magnetic_order": "none"}, "notes_on_the_results": {"notes": ["Spin–orbit coupling doesn't change the gap in r²SCAN on this structure, and so is taken not to change HSE06's.", "The remaining notes are on the crystal's structure and ground state.", "Its volume ends 6% smaller than in the measured structure from which it began. The calculation leaves out thermal and zero-point expansion."]}, "run_times": {"this_property": ["HSE06 single point with band energies (54 atoms, 12 k-points, bands at 6 k-points): 25 s on 16 vCPUs (AMD EPYC).", "r²SCAN single point (54 atoms, 20 k-points): 40 s on 4 vCPUs (Intel Xeon).", "r²SCAN single point (54 atoms, 84 k-points): 21 s on 16 vCPUs (Intel Xeon).", "r²SCAN single point with band energies, 2 runs (54 atoms, 20 k-points): 23 s (bands at 13 k-points) and 34 s (bands at 48 k-points) on 16 vCPUs (Intel Xeon).", "r²SCAN+SOC single point with band energies (54 atoms, 20 k-points, with a search for the band edges over many further k-points): 2.2 min on 16 vCPUs (Intel Xeon).", "Together these used 65 vCPU-minutes.", "Of these, the runs added for a study of the band edges with spin–orbit coupling (methods run: r²SCAN, r²SCAN+SOC) used 58 vCPU-minutes.", "A calculation may also rest on runs that weren't added for it."]}}